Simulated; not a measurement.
{"formula": "Ca4AlP", "space_group": "P2/c", "property": "orbital make-up of the electronic states", "method": {"name": "r²SCAN, with Löwdin's projections of the states", "program": "our DFT code", "known_error": "In our tests on 61 crystals, our DFT code and VASP agreed within 0.05 eV on a centre and 1 point on a share nine times in ten, but another choice of orbitals often changes a share by 10 to 60% of itself, and typically moves a centre by 0.1 eV, or by 0.3 for an early metal's d and 0.7 for a metal's p."}, "notes": ["Our DFT code projects the states on free atoms' orbitals, made orthogonal by Löwdin's method, and our own script averages over energy, so counts and shares are approximate.", "A shell's centre is the mean energy of the middle 80% of its filled states, over all its element's atoms, and its marks are the means around their 10% and 90% points. Its count includes its share of the bonds, so a formally empty shell has one too.", "Energies are from the Fermi level, and states are counted down to −17 eV. A shell may have gaps between its marks, so its centre is a mean and needn't be a level. Weight in a distant band can pull a mark far out, and the centre too.", "Densities of states are of both spins, and are converged to about 5%, except beside narrow peaks and in dips. Those at the Fermi level are averaged over about 0.1 eV, so beside a steep edge they take in its tail.", "The rest of the states lies in shells that aren't named, such as most elements' outer s, or in no orbital, as between the atoms. Most metals' empty p shells aren't projected on, so their neighbours' counts and shares take in part of that weight.", "The empty d shell of Ca is projected on for the shares, and not for the counts.", "The d shell of Ca is wide enough to take in part of the neighbours' states, so its weight at the Fermi level can be too high."], "values": {"filled_shells": {"Al 3p": {"electrons_per_atom": 3.9, "centre_eV": -0.77, "lower_mark_eV": -1.8, "upper_mark_eV": -0.2}, "P 3p": {"electrons_per_atom": 5.0, "centre_eV": -2.51, "lower_mark_eV": -3.0, "upper_mark_eV": -1.4}}, "states_at_the_fermi_level_per_eV_per_atom": 0.31, "mean_states_per_eV_per_atom_in_ranges_from_the_fermi_level": {"−1.5 to 0 eV": 0.64, "−0.3 to 0 eV": 0.51, "0 to 0.3 eV": 0.17, "0 to 1.5 eV": 0.68}, "shares_at_the_fermi_level_percent": {"Al 3p": 46, "Ca 3d": 42, "P 3p": 1, "the rest": 11}, "states_at_the_fermi_level_per_eV_per_atom_of_its_element": {"Ca 3d": 0.19, "Al 3p": 0.84, "P 3p": 0.02}}, "structure": {"cell": {"a": 7.188, "b": 7.525, "c": 7.495, "beta": 97.33}, "sites": [["Ca", "4g", 0.2288, 0.0761, 0.0995], ["Ca", "4g", 0.2535, 0.4499, 0.4973], ["Al", "2e", 0, 0.757, 0.25], ["P", "2f", 0.5, 0.3227, 0.25]], "relaxed_in": "r²SCAN", "starting_structure": "a calculated one from the Open Quantum Materials Database"}, "ground_state": {"method": "r²SCAN", "program": "our DFT code", "energy_above_hull_meV_per_atom": 84, "magnetic_order": "none"}, "notes_on_the_results": {"notes": ["Within 1.5 eV of the Fermi level the density of states, per eV and atom and averaged over about 0.1 eV, is highest (1.33) at +1.15 eV. Within 1.5 eV of the Fermi level it is lowest (0.15) at +0.15 eV."]}, "run_times": {"this_property": ["Our DFT code, r²SCAN single point with density of states, 2 runs (12 atoms, 5×5×5 k-mesh, 9×9×9 k-mesh for the density of states): 36 to 54 s each on 16 vCPUs (Intel Xeon).", "Of these, the runs added for the analysis of the shells (methods run: r²SCAN) used 9.6 vCPU-minutes.", "Of these, the runs added for the analysis of the Fermi level (methods run: r²SCAN) used 14 vCPU-minutes.", "A calculation may also rest on runs that weren't added for it."]}}